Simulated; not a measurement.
{"formula": "RbNa3Pa4O12", "space_group": "Im-3", "property": "effective masses", "method": {"name": "r²SCAN without spin–orbit coupling or phonons, as the bare bands' conductivity masses, averaged over each edge's carriers at 300 K", "program": "The DFT code and BoltzTraP2 26.3.1"}, "notes": ["The distance to the next band is the least at one k-point, among the states within 0.1 eV of the edge.", "A density-of-states mass gives the effective density of states at 300 K, and can lie under the conductivity mass where a band isn't parabolic.", "In reality an actinide's 5f bands are much changed by spin–orbit coupling and by correlation, which are left out, so the figures for any edge that is made of them are only a rough guide.", "The remaining notes are on the crystal's structure and ground state.", "Few compounds of Pa have been made, so a missing competing phase is likelier than usual.", "Where empty 5f levels set the gap, that in r²SCAN can be far narrower than a hybrid functional's, and we haven't tested it against measurement.", "With spin–orbit coupling a gap in r²SCAN is usually too narrow, so it needn't be nearer the real one than the gap without."], "caution": "Some of these results are doubtful; see the notes after them.", "structure": {"cell": {"a": 8.453}, "sites": [["Rb", "2a", 0, 0, 0], ["Na", "6b", 0, 0.5, 0.5], ["Pa", "8c", 0.25, 0.25, 0.25], ["O", "24g", 0, 0.2009, 0.2938]], "relaxed_in": "r²SCAN", "starting_structure": "a calculated one from the Alexandria database"}, "values": {"electron_mass_mₑ": 5.1, "electron_density_of_states_mass_mₑ": 4.3, "effective_density_of_conduction_states_at_300_K_per_cm3": 2.3e+20, "conduction_bottom_at": "H", "distance_to_the_next_conduction_band_eV": 0.13, "hole_mass_mₑ": 1.5, "hole_density_of_states_mass_mₑ": 3.5, "effective_density_of_valence_states_at_300_K_per_cm3": 1.6e+20, "valence_top_at": "Γ", "distance_to_the_next_valence_band_eV": 0.0}, "ground_state": {"method": "r²SCAN", "program": "dft", "energy_above_hull_meV_per_atom": 15, "magnetic_order": "none"}, "notes_on_the_results": {"notes": ["Three bands meet at the valence top, to within 5 meV."], "on_the_method": {"known_error": "We have no test on bands as narrow as its electrons', whose masses depend strongly on the functional, and whose real carriers often hop as small polarons."}}, "run_times": {"this_property": ["r²SCAN single point with band energies (20 atoms, 32 k-points, bands at 18 k-points): 12 s on 4 vCPUs (Intel Xeon).", "r²SCAN single point with band energies, 5 runs (20 atoms, 32 k-points): from 12 s (bands at 38 k-points) to 46 s (bands at 320 k-points) on 16 vCPUs (Intel Xeon), summing to 2.2 min.", "BoltzTraP2, band interpolation and Boltzmann transport (20 atoms, 14 bands, 294 irreducible k-points): 17 s on 4 vCPUs (AMD EPYC).", "Together these used 38 vCPU-minutes."]}}